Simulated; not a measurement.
{"material": "Cr(110) on TaC(110) (rock salt structure)", "family": "metal films on conducting carbides and nitrides", "design": {"metal": "Cr(110)", "substrate": "TaC(110)"}, "interface": "Cr(110) on TaC(110) (rock salt structure)", "metal_structure": "bcc", "model": "A clean film on a clean face, at 0 K. It is strained to a common cell with at least six of its atoms to a layer, and never to a smaller one or a multiple of that, even where the two lattices match, so it usually meets the face at many different sites. The work of adhesion is the work to part them, or twice the metal's surface energy if that is less. The contact angle follows from it by the Young–Dupré equation.", "method": "r²SCAN+rVV10 with PAW at 450 eV, in our DFT code. The learned potential PET-MAD searched for the face's reconstruction and the film's placing, and DFT relaxed the lowest that it found, with the ceramic's lower half held and the film's outer layers rigid. There is no dipole correction. Each material's crystal and surface energy, and an insulator's band edges, were calculated once beforehand, and aren't among this design's timed runs.", "check_against_measurements": {"summary": "The work of adhesion was compared with published wetting, mostly read at second hand (Samsonov 1980, Xiao 1996, Nicholas 1998, Frage 2002, and others). Nearly all is of liquid drops, whose works were divided by 0.78, the median ratio of the liquids' measured tensions to the calculated surface energies. Only six pairs on these crystals were scored, too few for a verdict. Changes between Ag, Cu, Co and Ni on TiN were 0.89 J/m² off, against 1.68 for predicting none. The one change of substrate was 2.7 J/m² off, against a single doubtful angle for Co on ZrN, so the least change is supported only for a change of metal. On TiN and TiC, Ag, Cu, Co and Sn came out 0.5 to 1.2 J/m² too high. Pairs that reacted in the laboratory or were disputed were left out, though some are allowed here, such as Co on TiC. The angle was not scored, and the height is unchecked. Those six are all on the rock salt structure. Two that were found later, Cu on Mo₂C and Ag on Ti₂SnC, were missed by 0.1 and 0.2 J/m². The second was calculated to wet fully, so its value is just twice silver's surface energy. The other structures are unchecked, as are films of Sb, Bi and compounds.", "properties": {"work of adhesion": {"bar": "missed, with an error in a change of 1.30 J/m² where at most 0.45 was allowed, on 4 independent changes where 8 were needed", "least_change_taken_as_resolved": "1.5 J/m²"}}}, "warnings": ["This method makes chromium far too magnetic, with 2.4 to 2.8 μB inside test films and a lattice constant of 2.945 Å in our DFT code, and 2.7 μB and 2.950 Å for the crystal in VASP, against a measured 0.62 μB and 2.884 Å (as quoted by Harris-Lee et al. 2021, arXiv:2103.02532). Held nonmagnetic, in cells of other strains, its surface energy was a quarter higher, and its work to part about 0.1 J/m² higher on three oxides and 1.0 higher on one nitride. So its values needn't be real chromium's.", "The pair was screened for reactions by a potential with no spin, which can miss this metal's."], "work_of_adhesion_J_per_m2": 4.6, "work_to_part_J_per_m2": 4.6, "work_to_part_before_sides_relax_J_per_m2": 5.2, "work_to_part_by_PET_MAD_J_per_m2": 5.28, "given_back_as_sides_relax_J_per_m2": {"film": 0.3, "ceramic": 0.3}, "contact_angle_degrees": 62, "metal_surface_energy_J_per_m2": 3.13, "ceramic_surface_energy_mean_of_both_faces_J_per_m2": 3.75, "first_layer_above_highest_ceramic_atom_angstrom": 1.8, "first_layer_to_nearest_ceramic_atom": {"Cr–C": {"least_angstrom": 2.04, "mean_angstrom": 2.41, "film_atoms": 14, "film_atoms_near_the_least": 8, "near_means_within_angstrom": 0.35}, "Cr–Ta": {"least_angstrom": 2.56, "mean_angstrom": 2.75, "film_atoms": 14, "film_atoms_near_the_least": 12, "near_means_within_angstrom": 0.35}}, "in_the_top_angstrom_of_a_cell_of_the_bare_face": "1 C and 1 Ta", "area_angstrom2": 84.2, "film_principal_strains": [0.0456, -0.0624], "angle_as_laid_between_film_shortest_in_plane_bond_and_face_shortest_repeat_degrees": 32.1, "k_mesh": [3, 3, 1], "structure_relaxed_by_PET_MAD": {"cell_angstrom": [[0.0, 8.909, 0.0], [-9.449, 0.0, 0.0], [0.0, 0.0, 26.856]], "elements": ["C", "C", "C", "C", "C", "C", "Ta", "Ta", "Ta", "Ta", "Ta", "Ta", "C", "C", "C", "C", "C", "C", "Ta", "Ta", "Ta", "Ta", "Ta", "Ta", "C", "C", "C", "C", "C", "C", "Ta", "Ta", "Ta", "Ta", "Ta", "Ta", "C", "C", "C", "C", "C", "C", "Ta", "Ta", "Ta", "Ta", "Ta", "Ta", "C", "C", "C", "C", "C", "C", "Ta", "Ta", "Ta", "Ta", "Ta", "Ta", "C", "C", "C", "C", "C", "C", "Ta", "Ta", "Ta", "Ta", "Ta", "Ta", "Cr", "Cr", "Cr", "Cr", "Cr", "Cr", "Cr", "Cr", "Cr", "Cr", "Cr", "Cr", "Cr", "Cr", "Cr", "Cr", "Cr", "Cr", "Cr", "Cr", "Cr", "Cr", "Cr", "Cr", "Cr", "Cr", "Cr", "Cr", "Cr", "Cr", "Cr", "Cr", "Cr", "Cr", "Cr", "Cr", "Cr", "Cr", "Cr", "Cr", "Cr", "Cr", "Cr", "Cr", "Cr", "Cr", "Cr", "Cr", "Cr", "Cr", "Cr", "Cr", "Cr", "Cr", "Cr", "Cr"], "positions_angstrom": [[-6.299, 2.229, 5.5], [-6.299, 6.683, 5.5], [-3.149, 2.229, 5.5], [-3.149, 6.683, 5.5], [-9.448, 2.229, 5.5], [-9.448, 6.683, 5.5], [-6.299, 0.002, 5.688], [-6.299, 4.456, 5.688], [-3.149, 0.002, 5.688], [-3.149, 4.456, 5.688], [-9.448, 0.002, 5.688], [-9.448, 4.456, 5.688], [-4.724, 0.002, 7.068], [-4.724, 4.456, 7.068], [-1.574, 0.002, 7.068], [-1.574, 4.456, 7.068], [-7.874, 0.002, 7.068], [-7.874, 4.456, 7.068], [-4.724, 2.229, 6.974], [-4.724, 6.683, 6.974], [-1.574, 2.229, 6.974], [-1.574, 6.683, 6.974], [-7.874, 2.229, 6.974], [-7.874, 6.683, 6.974], [-6.299, 2.227, 8.652], [-6.299, 6.681, 8.652], [-3.15, 2.227, 8.652], [-3.15, 6.681, 8.652], [0.0, 2.227, 8.652], [0.0, 6.681, 8.652], [-6.299, 0.0, 8.652], [-6.299, 4.454, 8.652], [-3.15, 0.0, 8.652], [-3.15, 4.454, 8.652], [0.0, 0.0, 8.652], [0.0, 4.454, 8.652], [-4.712, -0.001, 10.26], [-4.753, 4.457, 10.256], [-1.546, 0.001, 10.258], [-1.587, 4.459, 10.261], [-7.913, -0.001, 10.256], [-7.836, 4.46, 10.257], [-4.719, 2.235, 10.184], [-4.737, 6.681, 10.196], [-1.578, 2.227, 10.184], [-1.561, 6.687, 10.196], [-7.873, 2.23, 10.17], [-7.873, 6.686, 10.221], [-6.304, 2.221, 11.727], [-6.3, 6.671, 11.803], [-3.15, 2.228, 11.778], [-3.15, 6.682, 11.789], [-9.446, 2.233, 11.727], [-9.449, 6.693, 11.802], [-6.334, -0.023, 11.787], [-6.283, 4.448, 11.938], [-3.054, -0.002, 11.877], [-3.244, 4.459, 11.873], [-9.466, 0.006, 11.94], [-9.41, 4.48, 11.792], [-4.701, -0.004, 13.342], [-4.636, 4.359, 13.695], [-1.664, 0.097, 13.695], [-1.598, 4.458, 13.341], [-7.839, 0.043, 13.685], [-7.91, 4.414, 13.678], [-4.768, 2.115, 13.199], [-4.717, 6.78, 13.253], [-1.533, 2.341, 13.199], [-1.583, 6.583, 13.252], [-7.875, 2.228, 13.15], [-7.875, 6.684, 13.291], [-7.466, 7.959, 15.487], [-6.234, 4.178, 14.904], [-4.862, 9.112, 15.273], [-10.094, 6.738, 15.578], [-8.921, 3.007, 15.362], [-13.009, 5.367, 15.253], [-11.699, 10.405, 15.42], [-6.839, 10.347, 15.361], [-5.66, 6.624, 15.577], [-4.056, 2.955, 15.42], [-9.524, 9.184, 14.91], [-8.289, 5.399, 15.484], [-12.202, 7.991, 15.252], [-10.896, 4.25, 15.272], [-8.225, 9.888, 17.292], [-6.879, 5.98, 17.359], [-5.506, 11.161, 17.245], [-10.916, 8.606, 17.324], [-9.573, 4.755, 17.374], [-4.154, 7.311, 17.323], [-12.253, 3.525, 17.295], [-6.181, 8.602, 17.376], [-4.841, 4.749, 17.325], [-12.951, 9.83, 17.293], [-8.875, 7.374, 17.361], [-7.532, 3.466, 17.29], [-11.601, 6.047, 17.323], [-10.252, 11.104, 17.244], [-7.541, 7.951, 19.273], [-6.191, 4.133, 19.273], [-4.841, 9.223, 19.273], [-10.241, 6.678, 19.273], [-8.891, 2.86, 19.273], [-12.94, 5.406, 19.273], [-11.591, 10.496, 19.273], [-6.866, 10.496, 19.273], [-5.516, 6.678, 19.273], [-4.166, 2.86, 19.273], [-9.566, 9.223, 19.273], [-8.216, 5.406, 19.273], [-12.266, 7.951, 19.273], [-10.916, 4.133, 19.273], [-8.216, 9.86, 21.356], [-6.866, 6.042, 21.356], [-5.516, 11.132, 21.356], [-10.916, 8.587, 21.356], [-9.566, 4.769, 21.356], [-4.166, 7.314, 21.356], [-12.266, 3.496, 21.356], [-6.191, 8.587, 21.356], [-4.841, 4.769, 21.356], [-12.94, 9.86, 21.356], [-8.891, 7.314, 21.356], [-7.541, 3.496, 21.356], [-11.591, 6.042, 21.356], [-10.241, 11.132, 21.356]]}, "structure_relaxed_by_DFT": {"cell_angstrom": [[0.0, 8.909, 0.0], [-9.449, 0.0, 0.0], [0.0, 0.0, 26.856]], "elements": ["C", "C", "C", "C", "C", "C", "Ta", "Ta", "Ta", "Ta", "Ta", "Ta", "C", "C", "C", "C", "C", "C", "Ta", "Ta", "Ta", "Ta", "Ta", "Ta", "C", "C", "C", "C", "C", "C", "Ta", "Ta", "Ta", "Ta", "Ta", "Ta", "C", "C", "C", "C", "C", "C", "Ta", "Ta", "Ta", "Ta", "Ta", "Ta", "C", "C", "C", "C", "C", "C", "Ta", "Ta", "Ta", "Ta", "Ta", "Ta", "C", "C", "C", "C", "C", "C", "Ta", "Ta", "Ta", "Ta", "Ta", "Ta", "Cr", "Cr", "Cr", "Cr", "Cr", "Cr", "Cr", "Cr", "Cr", "Cr", "Cr", "Cr", "Cr", "Cr", "Cr", "Cr", "Cr", "Cr", "Cr", "Cr", "Cr", "Cr", "Cr", "Cr", "Cr", "Cr", "Cr", "Cr", "Cr", "Cr", "Cr", "Cr", "Cr", "Cr", "Cr", "Cr", "Cr", "Cr", "Cr", "Cr", "Cr", "Cr", "Cr", "Cr", "Cr", "Cr", "Cr", "Cr", "Cr", "Cr", "Cr", "Cr", "Cr", "Cr", "Cr", "Cr"], "positions_angstrom": [[-6.299, 2.229, 5.5], [-6.299, 6.683, 5.5], [-3.149, 2.229, 5.5], [-3.149, 6.683, 5.5], [-9.448, 2.229, 5.5], [-9.448, 6.683, 5.5], [-6.299, 0.002, 5.688], [-6.299, 4.456, 5.688], [-3.149, 0.002, 5.688], [-3.149, 4.456, 5.688], [-9.448, 0.002, 5.688], [-9.448, 4.456, 5.688], [-4.724, 0.002, 7.068], [-4.724, 4.456, 7.068], [-1.574, 0.002, 7.068], [-1.574, 4.456, 7.068], [-7.874, 0.002, 7.068], [-7.874, 4.456, 7.068], [-4.724, 2.229, 6.974], [-4.724, 6.683, 6.974], [-1.574, 2.229, 6.974], [-1.574, 6.683, 6.974], [-7.874, 2.229, 6.974], [-7.874, 6.683, 6.974], [-6.299, 2.227, 8.652], [-6.299, 6.681, 8.652], [-3.15, 2.227, 8.652], [-3.15, 6.681, 8.652], [0.0, 2.227, 8.652], [0.0, 6.681, 8.652], [-6.299, 0.0, 8.652], [-6.299, 4.454, 8.652], [-3.15, 0.0, 8.652], [-3.15, 4.454, 8.652], [0.0, 0.0, 8.652], [0.0, 4.454, 8.652], [-4.722, -0.006, 10.243], [-4.737, 4.455, 10.241], [-1.562, -0.0, 10.241], [-1.578, 4.46, 10.243], [-7.896, -0.008, 10.234], [-7.852, 4.463, 10.234], [-4.728, 2.23, 10.25], [-4.73, 6.673, 10.264], [-1.571, 2.224, 10.25], [-1.569, 6.691, 10.264], [-7.874, 2.227, 10.237], [-7.874, 6.682, 10.284], [-6.307, 2.234, 11.757], [-6.295, 6.668, 11.82], [-3.15, 2.227, 11.792], [-3.15, 6.681, 11.815], [-9.441, 2.221, 11.756], [-9.453, 6.695, 11.821], [-6.331, -0.01, 11.827], [-6.287, 4.449, 11.909], [-3.084, -0.005, 11.886], [-3.214, 4.459, 11.886], [-9.46, 0.006, 11.91], [-9.417, 4.465, 11.827], [-4.727, 0.003, 13.364], [-4.651, 4.37, 13.635], [-1.649, 0.084, 13.634], [-1.572, 4.451, 13.364], [-7.863, 0.014, 13.62], [-7.885, 4.441, 13.616], [-4.751, 2.114, 13.197], [-4.712, 6.78, 13.258], [-1.548, 2.34, 13.197], [-1.587, 6.582, 13.259], [-7.874, 2.228, 13.167], [-7.874, 6.681, 13.269], [-7.508, 7.954, 15.584], [-6.226, 4.178, 14.947], [-4.842, 9.138, 15.393], [-10.146, 6.69, 15.724], [-8.885, 2.98, 15.489], [-13.036, 5.392, 15.389], [-11.647, 10.408, 15.529], [-6.871, 10.378, 15.487], [-5.609, 6.671, 15.723], [-4.107, 2.954, 15.531], [-9.528, 9.183, 14.948], [-8.246, 5.406, 15.583], [-12.167, 7.969, 15.388], [-10.912, 4.224, 15.393], [-8.223, 9.876, 17.573], [-6.882, 6.012, 17.634], [-5.508, 11.143, 17.533], [-10.91, 8.604, 17.604], [-9.568, 4.753, 17.635], [-4.152, 7.324, 17.596], [-12.256, 3.51, 17.567], [-6.186, 8.607, 17.635], [-4.844, 4.757, 17.604], [-12.948, 9.851, 17.567], [-8.872, 7.349, 17.635], [-7.531, 3.484, 17.573], [-11.603, 6.037, 17.596], [-10.247, 11.126, 17.533], [-7.54, 7.953, 19.699], [-6.19, 4.135, 19.699], [-4.84, 9.226, 19.699], [-10.24, 6.68, 19.699], [-8.89, 2.862, 19.699], [-12.939, 5.408, 19.699], [-11.589, 10.498, 19.699], [-6.865, 10.498, 19.699], [-5.515, 6.68, 19.699], [-4.165, 2.862, 19.699], [-9.564, 9.226, 19.699], [-8.215, 5.408, 19.699], [-12.264, 7.953, 19.699], [-10.914, 4.135, 19.699], [-8.215, 9.862, 21.781], [-6.865, 6.044, 21.781], [-5.515, 11.134, 21.781], [-10.914, 8.589, 21.781], [-9.565, 4.771, 21.781], [-4.165, 7.317, 21.781], [-12.264, 3.499, 21.781], [-6.19, 8.589, 21.782], [-4.84, 4.771, 21.782], [-12.939, 9.862, 21.782], [-8.89, 7.317, 21.782], [-7.54, 3.499, 21.782], [-11.589, 6.044, 21.782], [-10.239, 11.134, 21.782]]}, "notes_on_the_results": {"warnings": ["The ceramic's top, from which the height is taken, is at its highest C, and 0.23 Å above the bare face's. Of the atoms in its outer 1 Å, 4 of 6 C have risen by 0.21 to 0.23 Å. The rest have kept their heights within 0.1 Å."]}, "run_times": ["search of a film's placings with PET-MAD (128 atoms): 93 s on 16 vCPUs (AMD EPYC).", "r²SCAN+rVV10 relaxation of a slab in our DFT code (128 atoms): 546 s on 60 vCPUs (AMD EPYC).", "r²SCAN+rVV10 relaxation of a slab in our DFT code, 5 runs (56 to 72 atoms): 75 to 871 s each on 16 vCPUs (AMD EPYC, Intel Xeon)."]}